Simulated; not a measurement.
{"formula": "La2Ag6Al3", "space_group": "P-62m", "property": "electric field gradients and quadrupole couplings", "method": {"name": "r²SCAN", "program": "dft", "known_error": "In our tests on 74 crystals, 83 quadrupole couplings of various elements lay typically 10% from the measured ones, and within 25% four times in five, though small ones can be far off."}, "notes": ["The gradients are for atoms at rest. Vzz is the tensor's principal value of largest size. A coupling is the size of eQVzz/h, for the isotope's tabulated quadrupole moment Q (Stone, IAEA, INDC(NDS)-0833, 2021). A site's number counts its element's sites in the structure's order."], "caution": "Some of these results are doubtful; see the notes after them.", "values": {"sites": {"La": {"Vzz_1e21_V_per_m2": -1.57, "asymmetry": 0.0, "isotope": "139La", "quadrupole_coupling_size_MHz": 7.84, "highest_NQR_line_MHz": 1.68}, "Ag1": {"Vzz_1e21_V_per_m2": 5.61, "asymmetry": 0.07}, "Ag2": {"Vzz_1e21_V_per_m2": -5.37, "asymmetry": 0.09}, "Al": {"Vzz_1e21_V_per_m2": -0.56, "asymmetry": 0.18, "Vzz_axis": "along c", "isotope": "27Al", "quadrupole_coupling_size_MHz": 2.0, "highest_NQR_line_MHz": 0.596}}}, "structure": {"cell": {"a": 7.845, "c": 4.477}, "sites": [["La", "2c", "1/3", "2/3", 0], ["Ag", "3f", 0.2035, 0, 0], ["Ag", "3g", 0.7063, 0, 0.5], ["Al", "3g", 0.3742, 0, 0.5]], "relaxed_in": "r²SCAN", "starting_structure": "a calculated one from the Alexandria database"}, "ground_state": {"method": "r²SCAN", "program": "dft", "energy_above_hull_meV_per_atom": 96, "magnetic_order": "none"}, "notes_on_the_results": {"notes": ["By Löwdin's projections, Al's p orbital along the axis of Vzz holds 0.88 electrons, and the two across it 0.86 each on average. These counts move charge from anions to cations, so they compare only between sites with like neighbours, and to about 0.03 electron. In our tests an imbalance of under 0.2 electron followed the gradient poorly.", "At La, Ag1 and Ag2, a coarser mesh of k-points may change the gradient by up to a quarter, or by 0.04 × 10²¹ V/m² where it is small."]}, "run_times": {"this_property": ["r²SCAN single point with electric field gradients, 2 runs (11 atoms): 35 s (539 k-points) and 37 s (896 k-points) on 4 vCPUs (AMD EPYC).", "r²SCAN single point (11 atoms, 539 k-points): 40 s on 4 vCPUs (AMD EPYC).", "Together these used 7.5 vCPU-minutes."]}}